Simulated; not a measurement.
{"material": "amorphous SiO₂/largely crystalline HfO₂ with an oxide layer of 50% Ca and 50% Ga", "family": "dipole layers between amorphous silica and largely crystalline hafnia", "design": {"dopant": "Ca", "codopant": "Ga", "share": 50}, "added_cations_1e14_per_cm2": {"Ca": 3.63, "Ga": 3.63}, "method": "Learned potentials made this structure. NEP89 quenched the two films, and PET-MAD relaxed them, and then, with every mass set to 25 u, melted the middle of the stack at 5000 K, held it at 3200 K for 4.5 ps, cooled it to 1400 K in 9 ps and then to 100 K, and relaxed it. r²SCAN at 500 eV (PAW, Γ point, dipole correction) then relaxed it for up to 12 steps, towards 0.12 eV/Å. Atoms tagged 0 stayed where the potentials put them, and those tagged 2 moved as one body. The undoped stacks' and crystalline oxides' values were calculated beforehand in the DFT code, with the same PAW files. A threshold shift is the vacuum step of a blank, which is the same stack with a layer of HfO₂, less this stack's.", "check_against_measurements": "This method missed its check: for six elements, differences between mean shifts were 0.32 V off, where 0.25 was allowed and predicting no change gives 0.44. That supports a large change's direction, and not its size. The other quantities are unchecked. No measured shift was compared for Ca. No measured shift was compared for Ga.", "limits": "There is no silicon channel, gate metal or fixed charge, and the layer was put at the interface by hand. The potentials have no explicit long-range electrostatics. PET-MAD's energies favour large dipoles more than r²SCAN's do, so it probably exaggerates differences between layers. The slab's free faces can set its gap. The melt's height is fixed by an assumed volume for each oxide, which the added thickness mostly repeats.", "note": "This is one small glass. Its step scatters from glass to glass by 0.6 to 1.2 V, depending on the layer, so only the mean of many is a prediction. A state's shares are as the DFT code divides it among the atoms, and another division would give other shares.", "zero_of_the_shifts": "The blank only adds HfO₂ to HfO₂, which should shift nothing, yet its vacuum step lies 0.26 ± 0.05 V from that of the stack with no layer, for an unknown cause. So the zero of these shifts is unsure by about that much, and those from the blank were mostly more negative than the measured ones.", "threshold_shift_of_all_cells_V": {"mean": -0.454, "standard_error": 0.081, "cells": 127, "mean_from_the_stack_with_no_layer": -0.193}, "r2SCAN": {"vacuum_step_hafnia_less_silica_eV": -0.654, "slab_gap_eV": 3.983, "highest_filled_state_shares": {"Si": 0.0, "O": 0.95, "Hf": 0.05, "Ca": 0.0, "Ga": 0.0}, "lowest_empty_state_shares": {"Si": 0.01, "O": 0.43, "Hf": 0.54, "Ca": 0.01, "Ga": 0.01}, "threshold_shift_V": -0.308, "largest_force_left_eV_per_angstrom": 0.076, "dopants": {"Ca": {"effective_coordination_number": 5.28, "oxygen_bond_angstrom": 2.365, "share_of_its_oxygens_on_Si": 0.71, "share_of_its_oxygens_on_Hf": 0.48}, "Ga": {"effective_coordination_number": 4.04, "oxygen_bond_angstrom": 1.848, "share_of_its_oxygens_on_Si": 0.62, "share_of_its_oxygens_on_Hf": 0.56}}, "Si_O_Si_bridges": 39, "oxygens_on_one_Si": 19, "O_O_bonds": 0}, "structure_from_the_learned_potentials": {"cell_angstrom": [10.5, 10.5, 29.0], "elements": "Si O Si O O Si Si O Si O O O O Si O Si O O O O Si O Si O O Si Si Si O O O O Si O O Si O O O Si O O O Si O Si O O O O O O O Si Si O O O O O O O Si Si Si O Si O O Si O O Hf Hf Hf Hf Hf O O O Hf Hf O Hf Hf O O O O O O Hf O O O O O O Hf Hf O Hf O O O O O O Hf O O O Hf O Hf O Hf Hf O O O O O Hf O Hf O O O O O Hf Hf O Hf Hf O O O O O O O O O Ca Ga O O Ga O Ga O O Ca O O O Ga Ca Ca O", "tags": "111100101001000000000101111000010101001010100010101100110001111111110011222122222111221121121212111112121112121222121121221212121221122121112122111111111111111111", "positions_angstrom": [[7.26, 4.835, 9.417], [1.437, 10.004, 12.672], [8.264, 0.784, 12.019], [7.1, 0.413, 13.071], [0.617, 8.298, 5.985], [5.634, 7.336, 8.665], [5.791, 4.535, 12.309], [6.863, 6.361, 9.115], [0.513, 10.177, 11.328], [8.092, 10.269, 8.061], [0.619, 5.64, 6.12], [5.072, 7.856, 10.053], [3.835, 1.949, 5.494], [0.667, 4.243, 6.951], [4.625, 6.351, 7.839], [8.202, 0.136, 6.467], [4.425, 3.103, 7.736], [7.179, 9.641, 5.655], [0.771, 4.534, 8.549], [8.822, 2.155, 8.695], [4.677, 1.736, 8.574], [6.292, 4.447, 10.72], [8.435, 2.931, 7.328], [2.731, 8.816, 9.64], [8.079, 5.293, 15.352], [1.962, 6.256, 12.214], [1.85, 0.603, 13.909], [1.352, 7.004, 6.581], [7.817, 1.752, 6.344], [5.42, 7.312, 5.493], [9.778, 3.491, 6.628], [1.261, 5.863, 10.818], [3.579, 0.453, 6.138], [8.814, 2.81, 14.848], [2.006, 3.444, 6.518], [3.783, 8.43, 10.823], [9.753, 10.49, 5.986], [1.272, 7.04, 8.214], [1.02, 6.993, 13.274], [5.799, 8.831, 6.059], [4.309, 9.489, 11.888], [2.869, 7.014, 6.032], [3.311, 0.236, 14.603], [7.788, 0.97, 9.11], [6.238, 1.427, 8.898], [0.658, 9.84, 6.482], [8.686, 4.611, 10.177], [2.009, 0.063, 5.928], [0.092, 7.362, 15.701], [0.725, 9.852, 8.092], [7.727, 0.335, 10.569], [0.977, 0.881, 10.414], [3.978, 0.544, 7.716], [3.627, 3.347, 6.34], [6.887, 8.114, 16.746], [0.344, 8.792, 10.439], [5.976, 8.555, 7.652], [4.214, 4.76, 5.741], [7.401, 4.099, 7.851], [2.415, 5.051, 13.268], [9.589, 10.351, 12.173], [4.059, 1.491, 10.064], [8.295, 4.171, 14.167], [1.216, 4.417, 10.079], [9.243, 3.798, 11.478], [5.408, 5.907, 13.065], [1.237, 8.564, 9.048], [9.486, 6.336, 18.678], [4.566, 9.791, 5.577], [4.319, 6.324, 6.237], [0.256, 3.508, 11.042], [2.601, 3.654, 10.211], [6.867, 4.426, 21.975], [9.455, 2.673, 23.074], [4.204, 9.675, 23.066], [1.733, 6.203, 15.173], [9.457, 9.672, 23.071], [8.308, 0.926, 23.499], [5.458, 6.174, 21.49], [2.737, 6.175, 21.686], [1.621, 4.426, 21.978], [2.888, 4.448, 17.668], [3.024, 7.813, 15.2], [9.581, 5.907, 16.732], [9.454, 6.171, 23.073], [5.498, 4.428, 23.45], [6.78, 1.046, 19.769], [9.766, 3.676, 17.751], [0.248, 7.928, 23.44], [1.575, 8.002, 19.887], [1.455, 0.928, 19.769], [1.621, 7.926, 21.97], [1.349, 5.887, 17.466], [8.307, 4.426, 23.502], [10.112, 1.015, 17.348], [0.248, 4.421, 23.447], [6.522, 9.455, 17.57], [8.514, 7.962, 16.859], [0.751, 6.278, 19.38], [10.024, 9.62, 16.676], [3.84, 5.504, 19.006], [6.87, 7.92, 21.971], [3.975, 3.01, 14.951], [2.734, 2.678, 21.69], [4.129, 8.529, 19.125], [0.332, 4.664, 15.47], [9.165, 4.668, 12.854], [0.21, 2.668, 21.492], [0.456, 2.562, 19.032], [7.988, 6.172, 21.68], [1.722, 2.763, 17.469], [5.455, 2.684, 21.49], [6.871, 0.926, 21.972], [2.734, 9.676, 21.678], [5.709, 9.675, 19.365], [5.497, 0.927, 23.438], [5.406, 2.415, 19.466], [2.537, 9.761, 19.078], [8.308, 7.918, 23.499], [8.872, 10.039, 15.09], [7.983, 2.677, 21.685], [3.058, 7.929, 23.497], [6.368, 4.376, 19.718], [4.205, 2.677, 23.076], [6.648, 7.894, 19.893], [1.618, 0.925, 21.972], [5.999, 1.004, 15.652], [3.057, 0.924, 23.497], [0.956, 9.963, 15.104], [0.206, 9.677, 21.486], [5.498, 7.926, 23.443], [5.632, 6.213, 19.292], [4.233, 1.484, 16.159], [3.057, 4.429, 23.507], [4.206, 6.176, 23.076], [10.43, 2.686, 16.01], [5.457, 9.671, 21.483], [4.641, 3.401, 12.282], [3.402, 5.281, 15.984], [4.242, 0.744, 19.474], [0.213, 6.171, 21.493], [1.272, 9.084, 17.572], [0.248, 0.92, 23.446], [7.98, 9.673, 21.689], [3.201, 7.223, 11.795], [10.106, 8.587, 13.758], [2.485, 9.329, 16.021], [4.553, 2.97, 17.672], [8.565, 2.361, 11.842], [7.11, 10.326, 14.899], [6.814, 3.899, 13.495], [2.412, 1.934, 10.733], [3.344, 10.447, 17.208], [6.161, 6.717, 17.273], [4.686, 8.005, 13.65], [1.131, 1.917, 14.558], [1.388, 4.301, 19.726], [6.437, 8.521, 15.171], [3.165, 3.368, 13.389], [4.995, 1.072, 12.155], [5.595, 5.054, 15.388], [2.633, 1.733, 12.613]]}, "structure_after_r2SCAN": {"cell_angstrom": [10.5, 10.5, 29.0], "elements": "Si O Si O O Si Si O Si O O O O Si O Si O O O O Si O Si O O Si Si Si O O O O Si O O Si O O O Si O O O Si O Si O O O O O O O Si Si O O O O O O O Si Si Si O Si O O Si O O Hf Hf Hf Hf Hf O O O Hf Hf O Hf Hf O O O O O O Hf O O O O O O Hf Hf O Hf O O O O O O Hf O O O Hf O Hf O Hf Hf O O O O O Hf O Hf O O O O O Hf Hf O Hf Hf O O O O O O O O O Ca Ga O O Ga O Ga O O Ca O O O Ga Ca Ca O", "tags": "111100101001000000000101111000010101001010100010101100110001111111110011222122222111221121121212111112121112121222121121221212121221122121112122111111111111111111", "positions_angstrom": [[7.306, 4.846, 9.389], [1.513, 10.06, 12.551], [8.308, 0.852, 11.978], [7.151, 0.514, 13.035], [0.617, 8.298, 5.985], [5.634, 7.336, 8.665], [5.847, 4.518, 12.246], [6.863, 6.361, 9.115], [0.541, 10.234, 11.256], [8.092, 10.269, 8.061], [0.619, 5.64, 6.12], [5.101, 7.893, 10.04], [3.835, 1.949, 5.494], [0.667, 4.243, 6.951], [4.625, 6.351, 7.839], [8.202, 0.136, 6.467], [4.425, 3.103, 7.736], [7.179, 9.641, 5.655], [0.771, 4.534, 8.549], [8.822, 2.155, 8.695], [4.677, 1.736, 8.574], [6.38, 4.403, 10.676], [8.435, 2.931, 7.328], [2.746, 8.835, 9.601], [8.133, 5.297, 15.258], [2.003, 6.319, 12.129], [1.926, 0.664, 13.783], [1.352, 7.004, 6.581], [7.817, 1.752, 6.344], [5.42, 7.312, 5.493], [9.778, 3.491, 6.628], [1.317, 5.928, 10.728], [3.579, 0.453, 6.138], [8.898, 2.824, 14.723], [2.006, 3.444, 6.518], [3.808, 8.485, 10.786], [9.753, 10.49, 5.986], [1.272, 7.04, 8.214], [1.049, 7.053, 13.165], [5.799, 8.831, 6.059], [4.352, 9.538, 11.839], [2.869, 7.014, 6.032], [3.402, 0.313, 14.458], [7.788, 0.97, 9.11], [6.238, 1.427, 8.898], [0.658, 9.84, 6.482], [8.762, 4.672, 10.096], [2.009, 0.063, 5.928], [0.206, 7.436, 15.572], [0.725, 9.852, 8.092], [7.759, 0.328, 10.558], [0.972, 0.93, 10.313], [3.978, 0.544, 7.716], [3.627, 3.347, 6.34], [7.025, 8.178, 16.514], [0.352, 8.818, 10.419], [5.976, 8.555, 7.652], [4.214, 4.76, 5.741], [7.401, 4.099, 7.851], [2.46, 5.104, 13.15], [9.648, 10.445, 12.134], [4.065, 1.488, 10.051], [8.337, 4.182, 14.075], [1.274, 4.459, 10.053], [9.292, 3.852, 11.402], [5.493, 5.898, 12.989], [1.243, 8.565, 9.04], [9.657, 6.468, 18.512], [4.566, 9.791, 5.577], [4.319, 6.324, 6.237], [0.325, 3.569, 11.042], [2.654, 3.691, 10.152], [7.117, 4.558, 21.719], [9.704, 2.805, 22.818], [4.454, 9.807, 22.81], [1.831, 6.261, 15.051], [9.706, 9.805, 22.815], [8.557, 1.058, 23.243], [5.708, 6.306, 21.235], [2.986, 6.307, 21.43], [1.87, 4.558, 21.722], [3.035, 4.542, 17.538], [3.125, 7.864, 15.024], [9.668, 5.989, 16.581], [9.703, 6.304, 22.817], [5.748, 4.561, 23.194], [7.046, 1.174, 19.508], [9.918, 3.766, 17.614], [0.497, 8.06, 23.184], [1.812, 8.104, 19.647], [1.712, 1.043, 19.546], [1.87, 8.058, 21.714], [1.492, 5.972, 17.252], [8.556, 4.558, 23.246], [10.264, 1.112, 17.249], [0.497, 4.553, 23.192], [6.735, 9.561, 17.31], [8.634, 7.987, 16.655], [0.939, 6.398, 19.152], [10.152, 9.718, 16.568], [4.034, 5.63, 18.81], [7.119, 8.053, 21.716], [4.063, 3.046, 14.787], [2.983, 2.81, 21.434], [4.369, 8.645, 18.918], [0.393, 4.733, 15.308], [9.169, 4.729, 12.763], [0.459, 2.8, 21.236], [0.638, 2.638, 18.843], [8.238, 6.304, 21.424], [1.903, 2.834, 17.266], [5.704, 2.816, 21.234], [7.12, 1.058, 21.716], [2.983, 9.809, 21.422], [5.946, 9.808, 19.116], [5.746, 1.059, 23.183], [5.692, 2.56, 19.207], [2.747, 9.847, 18.867], [8.557, 8.051, 23.243], [8.982, 10.169, 15.016], [8.233, 2.81, 21.429], [3.307, 8.062, 23.241], [6.605, 4.524, 19.462], [4.454, 2.809, 22.82], [6.889, 8.032, 19.633], [1.868, 1.058, 21.716], [6.087, 1.144, 15.591], [3.307, 1.056, 23.242], [1.05, 10.032, 14.96], [0.456, 9.809, 21.23], [5.748, 8.058, 23.187], [5.816, 6.359, 19.072], [4.307, 1.594, 16.064], [3.306, 4.561, 23.251], [4.455, 6.308, 22.82], [10.533, 2.778, 15.864], [5.706, 9.804, 21.227], [4.67, 3.426, 12.173], [3.504, 5.327, 15.817], [4.507, 0.905, 19.171], [0.463, 6.303, 21.237], [1.413, 9.174, 17.404], [0.497, 1.053, 23.19], [8.23, 9.805, 21.434], [3.26, 7.264, 11.741], [10.146, 8.638, 13.666], [2.6, 9.383, 15.828], [4.75, 3.159, 17.45], [8.604, 2.417, 11.726], [7.213, 10.46, 14.86], [6.859, 3.858, 13.423], [2.415, 1.967, 10.656], [3.497, 10.473, 17.01], [6.266, 6.814, 17.044], [4.831, 7.998, 13.538], [1.216, 1.978, 14.448], [1.618, 4.416, 19.474], [6.582, 8.619, 14.961], [3.19, 3.426, 13.27], [4.995, 1.105, 12.194], [5.656, 4.959, 15.312], [2.651, 1.788, 12.51]]}, "run_times": ["melt and quench of 2 cells with the learned potential PET-MAD, 64 runs (162 atoms): 1,924 to 5,153 s each on 4 vCPUs (AMD EPYC, Intel Xeon).", "r²SCAN relaxation, 127 runs (162 atoms): 104 to 951 s each on 16 vCPUs (AMD EPYC, Intel Xeon).", "HSE06 single point, 4 runs (162 atoms): 453 to 1,264 s each on 16 vCPUs (AMD EPYC, Intel Xeon)."]}